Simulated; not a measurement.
{"formula": "BiIn2SbTe4", "space_group": "P2/m", "property": "relaxed structure and formation energy", "method": {"name": "r²SCAN+rVV10", "program": "our DFT code", "known_error": "On compounds with a large volume per atom in our tests, it missed measured formation enthalpies by 0.06 eV per atom and volumes by 1.7% on average. Its competing phases and elements may have used any of our builds. Put on one zero, their energies agreed within 0.13 meV per atom in nine of ten, but about one magnetic run in fifty ended in another state."}, "notes": ["A learned potential took the relaxation's first steps, and DFT finished it. No distortion of lower symmetry was looked for, except any that an order of spins or orbitals brings, so the crystal may be unstable against one.", "The values with spin–orbit coupling rest on a further run, with no atom moved. All the others leave it out. In our tests on six compounds, our DFT code and VASP differed by 0.01 eV per atom on average in the coupling's effect on the formation energy.", "The hull is built from a list of measured and predicted phases of these elements, in the same method. Most of those were relaxed by a learned potential and then loosely by DFT, which in a few left the potential's cell as it was.", "Without spin–orbit coupling, which lowers free atoms of Tl, Pb, Bi and Po, the cohesive energy is too high.", "A label such as In1 counts that element's sites, in the structure's order.", "Our list of phases has no other structure of this formula, so none was compared."], "caution": "Some of these results are doubtful; see the notes after them.", "structure": {"cell": {"a": 7.767, "b": 4.486, "c": 7.802, "beta": 109.41}, "sites": [["Bi", "1a", 0, 0, 0], ["In", "1f", 0, 0.5, 0.5], ["In", "1g", 0.5, 0, 0.5], ["Sb", "1e", 0.5, 0.5, 0], ["Te", "2m", 0.2565, 0, 0.7588], ["Te", "2n", 0.252, 0.5, 0.2438]], "relaxed_in": "r²SCAN+rVV10", "before_relaxation": {"source": "a calculated one from the Alexandria database", "space_group": "P2/m", "cell": {"a": 7.853, "b": 4.532, "c": 8.007, "beta": 109.04}, "sites": [["Bi", "1a", 0, 0, 0], ["In", "1f", 0, 0.5, 0.5], ["In", "1g", 0.5, 0, 0.5], ["Sb", "1e", 0.5, 0.5, 0], ["Te", "2m", 0.2601, 0, 0.7664], ["Te", "2n", 0.2497, 0.5, 0.2365]]}}, "values": {"formation_energy_eV_per_atom": -0.243, "energy_above_hull_meV_per_atom": 84, "cohesive_energy_eV_per_atom": 2.82, "band_gap_eV": 0.0, "states_at_fermi_level_per_eV_per_atom": null, "unenhanced_sommerfeld_coefficient_mJ_per_K2_per_mol_of_atoms": null, "density_g_per_cm3": 6.93, "volume_Å3_per_atom": 32.05, "magnetic_order": "none", "formation_energy_with_spin_orbit_eV_per_atom": -0.23, "band_gap_with_spin_orbit_eV": 0.0, "states_at_fermi_level_with_spin_orbit_per_eV_per_atom": null, "dimensions_of_bonding": 3, "is_polar": false, "nearest_neighbours_Å": {"Sb–Te": 3.12, "Bi–Te": 3.16, "In–Te": 3.19}, "neighbours": {"Bi": "6 Te at 3.16 Å [BiTe₆ octahedron]", "In1": "6 Te at 3.23 Å [InTe₆ octahedron]", "In2": "6 Te at 3.19 Å [InTe₆ octahedron]", "Sb": "6 Te (2 at 3.12 and 4 at 3.13 Å) [SbTe₆ octahedron]", "Te1": "2 Sb at 3.13 Å, 1 Bi at 3.16 Å and 3 In (1 at 3.19 and 2 at 3.23 Å)", "Te2": "1 Sb at 3.12 Å, 2 Bi at 3.16 Å and 3 In (2 at 3.19 and 1 at 3.23 Å)"}, "lowest_mixture_of_other_formulas": [{"formula": "BiIn2Te4", "space_group": "P4/nnc", "share_of_atoms": 0.875, "formation_energy_eV_per_atom": -0.374, "structure_is_by_analogy": true}, {"formula": "Sb", "share_of_atoms": 0.125}], "energy_above_that_mixture_meV_per_atom": 84}, "notes_on_the_results": {"notes": ["Through its 6 Te, Bi shares edges with 2 Bi, 6 In and 4 Sb, and corners with 6 In. Through its 6 Te, In1 shares edges with 4 Bi, 6 In and 2 Sb, and corners with 6 Sb. Through its 6 Te, In2 shares edges with 2 Bi, 6 In and 4 Sb, and corners with 6 Bi. Through its 6 Te, Sb shares edges with 4 Bi, 6 In and 2 Sb, and corners with 6 In.", "The formation energy is relative to rhombohedral Bi, fcc In, rhombohedral Sb and trigonal Te.", "No moments survive from a start with parallel spins.", "It has no gap, as the valence and conduction bands overlap, by at least 0.18 eV.", "With spin–orbit coupling it has no gap, as the valence and conduction bands overlap by at least 0.02 eV. Without it there is none, as they overlap by at least 0.18 eV. The two overlaps come from different k-points, so a change in them needn't all be the coupling's.", "Its bands, in r²SCAN+rVV10, touch or overlap only slightly, and that functional can close a real gap.", "No value is given for the states at the Fermi level or the Sommerfeld coefficient, since the k-mesh may be too coarse for them."]}, "run_times": {"relaxation_and_ground_state": ["The learned potential PET-MAD, first guess at the structure, which DFT may not use (8 atoms): 13 s on 4 vCPUs (AMD EPYC).", "Our DFT code, r²SCAN+rVV10 single point, 2 runs (8 atoms): 12 s (120 k-points, light settings) and 13 s (32 k-points, spin-polarised) on 4 vCPUs (AMD EPYC).", "Our DFT code, r²SCAN+rVV10 single point, 2 runs (8 atoms): 14 s (120 k-points, spin-polarised, light settings) and 19 s (336 k-points) on 16 vCPUs (AMD EPYC).", "Our DFT code, r²SCAN+rVV10 relaxation (8 atoms, 144 k-points, 7 steps): 16 s on 16 vCPUs (AMD EPYC).", "Our DFT code, r²SCAN+rVV10 single point with band energies, 3 runs (8 atoms, 168 k-points): from 8 s (bands at 52 k-points) to 15 s (bands at 265 k-points) on 16 vCPUs (AMD EPYC), summing to 31 s.", "Our DFT code, r²SCAN+rVV10 single point with density of states (8 atoms, 80 k-points, 640-point k-mesh for the density of states): 15 s on 16 vCPUs (AMD EPYC).", "Our DFT code, r²SCAN+rVV10+SOC single point with density of states (8 atoms, 80 k-points, 640-point k-mesh for the density of states): 2.1 min on 16 vCPUs (AMD EPYC).", "Our DFT code, r²SCAN+rVV10+SOC single point with band energies (8 atoms, 80 k-points, bands at 13 k-points): 13 s on 16 vCPUs (AMD EPYC).", "Together these used 65 vCPU-minutes."]}}